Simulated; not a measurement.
{"formula": "La2PdAg", "space_group": "Amm2", "property": "orbital make-up of the electronic states", "method": {"name": "r²SCAN, with Löwdin's projections of the states", "program": "our DFT code", "known_error": "In our tests on 61 crystals, our DFT code and VASP agreed within 0.05 eV on a centre and 1 point on a share nine times in ten, but another choice of orbitals often changes a share by 10 to 60% of itself, and typically moves a centre by 0.1 eV, or by 0.3 for an early metal's d and 0.7 for a metal's p."}, "notes": ["Our DFT code projects the states on free atoms' orbitals, made orthogonal by Löwdin's method, and our own script averages over energy, so counts and shares are approximate.", "A shell's centre is the mean energy of the middle 80% of its filled states, over all its element's atoms, and its marks are the means around their 10% and 90% points. Its count includes its share of the bonds, so a formally empty shell has one too.", "Energies are from the Fermi level, and states are counted down to −12 eV, or −17 for La 5d. A shell may have gaps between its marks, so its centre is a mean and needn't be a level. Weight in a distant band can pull a mark far out, and the centre too.", "Densities of states are of both spins, and are converged to about 5%, except beside narrow peaks and in dips. Those at the Fermi level are averaged over about 0.1 eV, so beside a steep edge they take in its tail.", "The rest of the states lies in shells that aren't named, such as most elements' outer s, or in no orbital, as between the atoms. Most metals' empty p shells aren't projected on, so their neighbours' counts and shares take in part of that weight.", "The d shell of La is wide enough to take in part of the neighbours' states, so its weight in the filled states and at the Fermi level can be too high.", "The f shell of La is empty in the free atom, so its count is mixed in from other states, and its weight in the filled states and at the Fermi level depends much on the projection."], "caution": "The crystal's structure or ground state is in some doubt; see the notes after the results.", "values": {"filled_shells": {"La 5d": {"electrons_per_atom": 2.1, "centre_eV": -1.8, "lower_mark_eV": -4.5, "upper_mark_eV": -0.2}, "La 4f": {"electrons_per_atom": 0.1, "centre_eV": -1.89, "lower_mark_eV": -4.9, "upper_mark_eV": -0.1}, "Pd 4d": {"electrons_per_atom": 9.3, "centre_eV": -3.17, "lower_mark_eV": -3.7, "upper_mark_eV": -2.6}, "Ag 4d": {"electrons_per_atom": 9.7, "centre_eV": -5.48, "lower_mark_eV": -5.6, "upper_mark_eV": -5.1}}, "states_at_the_fermi_level_per_eV_per_atom": 0.98, "mean_states_per_eV_per_atom_in_ranges_from_the_fermi_level": {"−1.5 to 0 eV": 0.5, "−0.3 to 0 eV": 0.84, "0 to 0.3 eV": 0.94, "0 to 1.5 eV": 1.31}, "shares_at_the_fermi_level_percent": {"La 5d": 69, "La 4f": 6, "Pd 4d": 3, "Ag 4d": 1, "the rest": 20}, "states_at_the_fermi_level_per_eV_per_atom_of_its_element": {"La 5d": 1.35, "La 4f": 0.13, "Pd 4d": 0.13, "Ag 4d": 0.058}}, "structure": {"cell": {"a": 4.8, "b": 4.035, "c": 11.245}, "sites": [["La", "2a", 0, 0, 0], ["La", "2b", 0.5, 0, 0.272], ["Pd", "2a", 0, 0, 0.7181], ["Ag", "2b", 0.5, 0, 0.5563]], "relaxed_in": "r²SCAN", "starting_structure": "a calculated one from the Open Quantum Materials Database"}, "ground_state": {"method": "r²SCAN", "program": "our DFT code", "energy_above_hull_meV_per_atom": 27, "magnetic_order": "none"}, "notes_on_the_results": {"notes": ["Within 1.5 eV of the Fermi level the density of states, per eV and atom and averaged over about 0.1 eV, is highest (1.86) at +1.10 eV. Within 1.5 eV of the Fermi level it is lowest (0.062) at −1.45 eV.", "The remaining notes are on the crystal's structure and ground state.", "Another structure of this formula, one built by analogy with a form of La₂CoAg, in space group P2_1/m, lies 20 meV per atom below the crystal."]}, "run_times": {"this_property": ["Our DFT code, r²SCAN single point with density of states (4 atoms, 648 k-points, 4,046-point k-mesh for the density of states): 45 s on 16 vCPUs (Intel Xeon)."]}}